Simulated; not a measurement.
{"series": "Permittivity and gap: rock-salt MgO with n times 1 Hf for Mg and 1 Mg vacancy, in the lowest arrangement found, stress-free", "what_changes": "the share", "about": "These values are gathered from the members' own records, and the series may have further members that aren't given here. A pair of members is compared in the methods that have both. The methods disagree on it if two put it in opposite orders, each by more than any stated margin, and it's otherwise too close to tell if one is within that margin. Signs are counted likewise. A percentage is null where the mean size is within the margin. Agreement between methods doesn't show that they're right.", "quantities": [{"quantity": "1000 over the mean static permittivity", "methods_and_checks": [{"for": ["n = 0"], "about": "DFT in VASP at 0 K, in small ordered cells, from structures that the learned potential PET-MAD proposed. Each functional has its own relaxations. Of the checks against measurements that bear on such cells, r²SCAN+rVV10 passed 2 and missed none, as the members' records say. Measured films of about Mg₁₃Be₃O₁₆ have a permittivity of 18 (Lee and others), nearly twice MgO's, which this method misses: r²SCAN+rVV10 gives about 9.6, against MgO's 9.5."}, {"for": ["n = 1 in 16 formula units, Mg₁₄HfO₁₆", "n = 2 in 16 formula units, Mg₁₂Hf₂O₁₆"], "about": "DFT in VASP at 0 K, in small ordered cells, from structures that the learned potential PET-MAD proposed. Each functional has its own relaxations. Of the checks against measurements that bear on such cells, r²SCAN+rVV10 passed 2 and missed 1, as the members' records say. It missed the check of changes with doping and alloying. A doped cell is one arrangement in one shape of cell, either of which can decide the sign of a change. Measured films of about Mg₁₃Be₃O₁₆ have a permittivity of 18 (Lee and others), nearly twice MgO's, which this method misses: r²SCAN+rVV10 gives about 9.6, against MgO's 9.5."}], "members": [{"member": "n = 0", "r²SCAN+rVV10": 105.7, "PBEsol": 99.1, "LDA": 106.3}, {"member": "n = 1 in 16 formula units, Mg₁₄HfO₁₆", "r²SCAN+rVV10": 91.3, "PBEsol": 85.4, "LDA": 90.9}, {"member": "n = 2 in 16 formula units, Mg₁₂Hf₂O₁₆", "r²SCAN+rVV10": 82.1, "PBEsol": 76.5, "LDA": 81.9}], "agreement": {"margin": 0.8, "all methods": {"on_each_member's_sign": {"agree": 3, "disagree": 0}, "on_each_pair's_order": {"agree": 3, "disagree": 0}}, "PBEsol against r²SCAN+rVV10": {"on_each_member's_sign": {"agree": 3, "disagree": 0}, "on_each_pair's_order": {"agree": 3, "disagree": 0}, "mean_difference": -6.03, "mean_absolute_difference_as_percent_of_the_mean_size": 6.5, "mean_absolute_difference_in_changes_between_members_as_percent_of_their_mean_size": 4.2}, "LDA against r²SCAN+rVV10": {"on_each_member's_sign": {"agree": 3, "disagree": 0}, "on_each_pair's_order": {"agree": 3, "disagree": 0}, "mean_difference": 0.0, "mean_absolute_difference_as_percent_of_the_mean_size": 0.4, "mean_absolute_difference_in_changes_between_members_as_percent_of_their_mean_size": 4.2}}}, {"quantity": "the permittivity between fields of ±1 MV/cm along the most polarisable axis", "methods_and_checks": [{"for": ["n = 0"], "about": "DFT in VASP at 0 K, in small ordered cells, from structures that the learned potential PET-MAD proposed. Each functional has its own relaxations. For such cells it has no check against measurements."}, {"for": ["n = 1 in 16 formula units, Mg₁₄HfO₁₆", "n = 2 in 16 formula units, Mg₁₂Hf₂O₁₆"], "about": "DFT in VASP at 0 K, in small ordered cells, from structures that the learned potential PET-MAD proposed. Each functional has its own relaxations. For such cells it has no check against measurements. A doped cell is one arrangement in one shape of cell, either of which can decide the sign of a change."}], "members": [{"member": "n = 0", "r²SCAN+rVV10": 9.47, "PBEsol": 10.1, "LDA": 9.4}, {"member": "n = 1 in 16 formula units, Mg₁₄HfO₁₆", "r²SCAN+rVV10": 11.3, "PBEsol": 12.0, "LDA": 11.3}, {"member": "n = 2 in 16 formula units, Mg₁₂Hf₂O₁₆", "r²SCAN+rVV10": 13.1, "PBEsol": 14.2, "LDA": 13.2}], "agreement": {"margin": 0.4, "all methods": {"on_each_member's_sign": {"agree": 3, "disagree": 0}, "on_each_pair's_order": {"agree": 3, "disagree": 0}}, "PBEsol against r²SCAN+rVV10": {"on_each_member's_sign": {"agree": 3, "disagree": 0}, "on_each_pair's_order": {"agree": 3, "disagree": 0}, "mean_difference": 0.81, "mean_absolute_difference_as_percent_of_the_mean_size": 7.2, "mean_absolute_difference_in_changes_between_members_as_percent_of_their_mean_size": 12.9}, "LDA against r²SCAN+rVV10": {"on_each_member's_sign": {"agree": 3, "disagree": 0}, "on_each_pair's_order": {"agree": 3, "disagree": 0}, "mean_difference": 0.01, "mean_absolute_difference_as_percent_of_the_mean_size": 0.5, "mean_absolute_difference_in_changes_between_members_as_percent_of_their_mean_size": 4.7}}}, {"quantity": "the gap, in eV", "methods_and_checks": [{"for": ["n = 0"], "about": "DFT in VASP at 0 K, in small ordered cells, from structures that the learned potential PET-MAD proposed. Each functional has its own relaxations, but for the hybrids and any G₀W₀, which are on the r²SCAN+rVV10 structures. Of the checks against measurements that bear on such cells, HSE06 passed 1 and missed none, as the members' records say."}, {"for": ["n = 1 in 16 formula units, Mg₁₄HfO₁₆", "n = 2 in 16 formula units, Mg₁₂Hf₂O₁₆"], "about": "DFT in VASP at 0 K, in small ordered cells, from structures that the learned potential PET-MAD proposed. Each functional has its own relaxations, but for the hybrids and any G₀W₀, which are on the r²SCAN+rVV10 structures. Of the checks against measurements that bear on such cells, HSE06 passed 1 and missed none, as the members' records say. A doped cell is one arrangement in one shape of cell, either of which can decide the sign of a change."}], "members": [{"member": "n = 0", "r²SCAN+rVV10": 5.75, "PBEsol": 4.65, "LDA": 5.04, "HSE06": 6.66, "dielectric-dependent hybrid": 8.11, "G₀W₀": 7.8}, {"member": "n = 1 in 16 formula units, Mg₁₄HfO₁₆", "r²SCAN+rVV10": 5.55, "PBEsol": 4.5, "LDA": 4.84, "HSE06": 6.46, "dielectric-dependent hybrid": 7.75}, {"member": "n = 2 in 16 formula units, Mg₁₂Hf₂O₁₆", "r²SCAN+rVV10": 4.91, "PBEsol": 4.34, "LDA": 4.31, "HSE06": 6.12, "dielectric-dependent hybrid": 7.29}], "agreement": {"margin": 0.02, "all methods": {"on_each_member's_sign": {"agree": 3, "disagree": 0}, "on_each_pair's_order": {"agree": 3, "disagree": 0}}, "PBEsol against r²SCAN+rVV10": {"on_each_member's_sign": {"agree": 3, "disagree": 0}, "on_each_pair's_order": {"agree": 3, "disagree": 0}, "mean_difference": -0.907, "mean_absolute_difference_as_percent_of_the_mean_size": 16.8, "mean_absolute_difference_in_changes_between_members_as_percent_of_their_mean_size": 63.1}, "LDA against r²SCAN+rVV10": {"on_each_member's_sign": {"agree": 3, "disagree": 0}, "on_each_pair's_order": {"agree": 3, "disagree": 0}, "mean_difference": -0.673, "mean_absolute_difference_as_percent_of_the_mean_size": 12.5, "mean_absolute_difference_in_changes_between_members_as_percent_of_their_mean_size": 13.1}, "HSE06 against r²SCAN+rVV10": {"on_each_member's_sign": {"agree": 3, "disagree": 0}, "on_each_pair's_order": {"agree": 3, "disagree": 0}, "mean_difference": 1.01, "mean_absolute_difference_as_percent_of_the_mean_size": 18.7, "mean_absolute_difference_in_changes_between_members_as_percent_of_their_mean_size": 35.7}, "dielectric-dependent hybrid against r²SCAN+rVV10": {"on_each_member's_sign": {"agree": 3, "disagree": 0}, "on_each_pair's_order": {"agree": 3, "disagree": 0}, "mean_difference": 2.31, "mean_absolute_difference_as_percent_of_the_mean_size": 42.8, "mean_absolute_difference_in_changes_between_members_as_percent_of_their_mean_size": 21.4}}}]}